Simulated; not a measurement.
{"material": "amorphous Al₂Si₂O₇ on monolayer WS₂", "family": "amorphous insulators on monolayer channels", "design": {"channel": "WS2", "host": "Al", "guest": "Si", "share": 0.5, "nitrogen": 0}, "what": "one periodic stack of amorphous Al₂Si₂O₇ and monolayer WS₂, with two interfaces", "formula": "Al24W12H8O88S24Si24", "method": "A stack is periodic, with one perfect trigonal prismatic sheet of 12 formula units between the two faces of a film of the insulator. The film was melted and quenched alone by the learned potential PET-MAD, with every mass set to 25 u, and four hydrogens on each face, which extra anions balance (two H₂O in an oxide). Restraints kept it within 21 Å, the anions apart, and each hydrogen on an anion near its face. That potential, with D3's dispersion, laid the sheet on the film and set the stack's height. Then r²SCAN+rVV10 relaxed its atoms for up to about eight steps at Γ, and r²SCAN at one other k-point lined up the sheet and the film's middle by the potentials at their atoms. The insulator's edges are medians over 6 cells of the glass alone, which PET-MAD quenched and r²SCAN relaxed. They are from PBE0 with 1/ε∞ of exact exchange, in one snapshot of PET-MAD's zero-point and 300 K vibrations. The sheet is cut from the 2H crystal, as r²SCAN+rVV10 relaxes that. Its edges are the free sheet's in HSE06, each moved as spin–orbit coupling moves r²SCAN's. The code is our DFT code, but for the crystal, the spin–orbit shifts and the glass's ε∞, which are VASP's.", "check_against_measurements": {"summary": "This method failed its check, against 20 barriers for holes by photoemission on MoS₂ and WS₂ of one or more layers. A change of insulator was 1.31 eV off (root mean square), where 0.5 was allowed and predicting no change gives 1.28. The values were 1.0 eV off, and the worst, one each of TiO₂ and ZnO, 2.5 eV. Three changes of channel on silica were 0.95 eV off, against 0.57. Six conduction edges by internal photoemission were from 0.4 eV too low to 1.4 eV too high. These figures are from before hydrogen was tethered to the anions in the melt. The channel's gap, which the barrier for electrons subtracts, is unchecked, as are the density, the permittivity and the bonds.", "properties": {}}, "caveats": ["The barriers rest on the dipoles of the film's faces, which the potential and the assumed amount of hydrogen set, and the standard errors leave that out. The potential feels no long-range field, and nothing keeps a film unpolarised. So a stack's barriers are for the film's middle, between faces whose own can differ by 2 eV. An insulator that is grown on a sheet may meet it quite differently, and its screening of the sheet's gap isn't included.", "A stack has a gap if r²SCAN gives it over 0.3 eV at its one k-point. The others are averaged in, and the mean is unsound if they are the majority.", "By our own rule, a cell is partly crystallised if its cations' strongest Bragg peak is over half a perfect crystal's. Glassy ones have 0.15 to 0.4 of it, and some lie between.", "The hybrid's gaps of these glasses can miss those of real films by about 2 eV either way. Silica's is 9.9 eV against a measured 8.9 (Afanas'ev and Stesmans, 2000).", "The quick quench leaves defects in some films, such as molecules of water, or silicon with under four anions."], "against_photoemission": "This very pair wasn't compared. In the check's Al₂O₃ on monolayer WS₂, the barrier for holes is 0.32 eV above one group's measured value. In the check's SiO₂ on monolayer WS₂, the barrier for holes is 0.97 eV above one group's measured value. In the check's SiO₂ on multilayer WS₂, the insulator's conduction edge over the channel's valence edge is 0.59 eV above one group's measured value, and the barrier for holes is 0.85 eV above one group's measured value. This design may miss by another amount.", "this_stack": {"electron_barrier_ev": 1.343, "hole_barrier_ev": 5.122, "r2scan_gap_at_one_k_point_ev": 2.456}, "mean_of_all_stacks": {"electron_barrier_ev": 2.26, "hole_barrier_ev": 4.204, "percent_with_a_gap": 100.0}, "partly_crystallised": false, "strongest_bragg_peak_of_the_cations": 0.192, "closest_pair_across_without_hydrogen": {"atoms": "S–O", "angstrom": 2.84}, "hydrogens_on_no_anion": 0, "oxygens_with_two_or_more_hydrogens": 1, "silicons_with_under_four_anions": 0, "quench_ps": 14.1, "structure_from_learned_potential": {"lattice_angstrom": [[10.97, 0.0, 0.0], [-5.485, 9.5, 0.0], [0.0, 0.0, 26.842]], "sites_fractional": [["W", 0.1582, 0.6416, 0.0494], ["S", 0.8247, 0.3075, 0.9915], ["S", 0.8239, 0.3071, 0.1075], ["W", 0.3245, 0.9741, 0.0492], ["S", 0.9911, 0.641, 0.9916], ["S", 0.9914, 0.6418, 0.1077], ["W", 0.1586, 0.141, 0.049], ["S", 0.8257, 0.8083, 0.9905], ["S", 0.8228, 0.8067, 0.1067], ["W", 0.3241, 0.4734, 0.0483], ["S", 0.9917, 0.1416, 0.9908], ["S", 0.9912, 0.1405, 0.1071], ["W", 0.491, 0.807, 0.0486], ["S", 0.1567, 0.4752, 0.9912], ["S", 0.1591, 0.4751, 0.1071], ["W", 0.4905, 0.307, 0.0488], ["S", 0.1577, 0.9737, 0.9909], ["S", 0.158, 0.9746, 0.1075], ["W", 0.6573, 0.6411, 0.0482], ["S", 0.3246, 0.3072, 0.9902], ["S", 0.3251, 0.3088, 0.1069], ["W", 0.8247, 0.9742, 0.0487], ["S", 0.4908, 0.6407, 0.9897], ["S", 0.4902, 0.6393, 0.1058], ["W", 0.6577, 0.1407, 0.0489], ["S", 0.324, 0.8072, 0.9908], ["S", 0.3262, 0.8078, 0.1074], ["W", 0.8251, 0.4743, 0.0495], ["S", 0.4911, 0.1405, 0.9906], ["S", 0.4915, 0.1411, 0.1071], ["W", 0.9914, 0.8081, 0.0493], ["S", 0.6595, 0.4743, 0.9912], ["S", 0.6572, 0.4752, 0.1068], ["W", 0.9913, 0.3078, 0.0494], ["S", 0.6581, 0.9744, 0.9905], ["S", 0.6578, 0.9739, 0.1066], ["O", 0.0317, 0.7646, 0.2444], ["O", 0.9597, 0.7305, 0.8746], ["O", 0.1953, 0.4335, 0.8812], ["O", 0.0296, 0.1769, 0.7625], ["O", 0.5582, 0.3966, 0.8771], ["O", 0.1973, 0.4321, 0.3225], ["O", 0.0219, 0.9713, 0.4967], ["Si", 0.5724, 0.5799, 0.6374], ["Al", 0.8451, 0.9007, 0.4807], ["O", 0.8719, 0.9434, 0.2144], ["Al", 0.3355, 0.3936, 0.4797], ["O", 0.6156, 0.9823, 0.6955], ["Si", 0.8435, 0.7554, 0.8448], ["Si", 0.0393, 0.5752, 0.4399], ["Al", 0.7113, 0.4105, 0.4564], ["O", 0.6897, 0.0407, 0.7942], ["O", 0.2577, 0.4976, 0.5036], ["O", 0.6902, 0.3826, 0.5272], ["O", 0.3711, 0.7117, 0.4279], ["O", 0.1516, 0.6536, 0.8887], ["Al", 0.4802, 0.8821, 0.4077], ["O", 0.3202, 0.4682, 0.7322], ["Al", 0.7934, 0.2931, 0.5482], ["O", 0.4971, 0.8705, 0.8538], ["O", 0.0624, 0.1498, 0.6666], ["O", 0.7682, 0.7205, 0.4724], ["Si", 0.3831, 0.6586, 0.4816], ["O", 0.6208, 0.0065, 0.4425], ["Si", 0.9513, 0.2719, 0.7664], ["O", 0.6251, 0.7223, 0.3914], ["O", 0.829, 0.058, 0.6172], ["Si", 0.7088, 0.0012, 0.5694], ["Al", 0.0161, 0.2226, 0.6113], ["Al", 0.4011, 0.8113, 0.5808], ["O", 0.2723, 0.6525, 0.6852], ["Si", 0.8073, 0.3142, 0.8527], ["O", 0.1259, 0.733, 0.4147], ["O", 0.9743, 0.3478, 0.571], ["Al", 0.7108, 0.9059, 0.6565], ["Si", 0.1672, 0.7735, 0.2724], ["O", 0.834, 0.2161, 0.3948], ["O", 0.4271, 0.2537, 0.3669], ["O", 0.7646, 0.6182, 0.8026], ["O", 0.5812, 0.8717, 0.6029], ["O", 0.4944, 0.5121, 0.3327], ["O", 0.5976, 0.4782, 0.4237], ["O", 0.5602, 0.4677, 0.683], ["Si", 0.2688, 0.555, 0.6405], ["Al", 0.1563, 0.3091, 0.7094], ["O", 0.8161, 0.2706, 0.4855], ["O", 0.5052, 0.3912, 0.786], ["Al", 0.1637, 0.3897, 0.3838], ["O", 0.7278, 0.3024, 0.6431], ["Si", 0.2304, 0.544, 0.2806], ["O", 0.3767, 0.9678, 0.397], ["O", 0.7967, 0.9347, 0.7236], ["O", 0.4496, 0.5929, 0.8385], ["O", 0.4174, 0.5594, 0.6294], ["O", 0.1965, 0.2106, 0.4758], ["O", 0.3063, 0.8403, 0.2374], ["O", 0.8734, 0.5205, 0.433], ["Si", 0.5787, 0.0352, 0.8372], ["O", 0.8191, 0.5159, 0.7204], ["O", 0.6184, 0.2393, 0.4279], ["Si", 0.8329, 0.5284, 0.7786], ["O", 0.0776, 0.9653, 0.7228], ["Al", 0.428, 0.3962, 0.7308], ["Si", 0.6424, 0.0117, 0.3155], ["Si", 0.5513, 0.369, 0.558], ["O", 0.6071, 0.9594, 0.2575], ["Si", 0.4596, 0.4086, 0.3776], ["O", 0.2419, 0.6234, 0.59], ["O", 0.926, 0.2923, 0.8244], ["Al", 0.1187, 0.5015, 0.5408], ["Al", 0.0842, 0.081, 0.4272], ["O", 0.0681, 0.587, 0.5004], ["O", 0.5494, 0.7804, 0.7679], ["Si", 0.4452, 0.7287, 0.8181], ["Si", 0.6316, 0.643, 0.4393], ["O", 0.8302, 0.224, 0.7265], ["O", 0.4436, 0.362, 0.5175], ["O", 0.104, 0.1828, 0.5668], ["Al", 0.5503, 0.2575, 0.7872], ["O", 0.3327, 0.4108, 0.412], ["O", 0.2913, 0.6782, 0.7961], ["O", 0.6164, 0.5115, 0.5923], ["O", 0.3984, 0.671, 0.2849], ["Al", 0.4426, 0.8055, 0.236], ["O", 0.6843, 0.7634, 0.2851], ["Si", 0.6603, 0.9348, 0.7487], ["Al", 0.6803, 0.3973, 0.6831], ["O", 0.1948, 0.8578, 0.3249], ["Al", 0.8936, 0.1067, 0.3759], ["Al", 0.5408, 0.6932, 0.331], ["O", 0.7025, 0.7052, 0.8752], ["Al", 0.9577, 0.9869, 0.7582], ["O", 0.496, 0.6008, 0.4774], ["Si", 0.1436, 0.1053, 0.5255], ["O", 0.8828, 0.4522, 0.8873], ["O", 0.7627, 0.9491, 0.5246], ["O", 0.6708, 0.1211, 0.5625], ["O", 0.2822, 0.2338, 0.7115], ["O", 0.4824, 0.0932, 0.8141], ["O", 0.9129, 0.8996, 0.8143], ["Al", 0.2429, 0.5765, 0.744], ["O", 0.4771, 0.231, 0.594], ["Al", 0.6824, 0.1732, 0.6901], ["O", 0.9856, 0.5849, 0.8038], ["O", 0.8914, 0.9927, 0.4236], ["Si", 0.7275, 0.1736, 0.4395], ["O", 0.1291, 0.6129, 0.2852], ["O", 0.6883, 0.164, 0.8751], ["O", 0.1493, 0.9852, 0.4], ["Si", 0.341, 0.0701, 0.5929], ["Al", 0.4985, 0.1483, 0.3765], ["Al", 0.5781, 0.541, 0.8439], ["O", 0.1485, 0.3894, 0.6473], ["O", 0.6861, 0.7361, 0.6522], ["O", 0.5941, 0.1217, 0.3311], ["O", 0.2216, 0.4888, 0.2233], ["Al", 0.6986, 0.8684, 0.2305], ["O", 0.5387, 0.8655, 0.3477], ["O", 0.5802, 0.2404, 0.7222], ["Si", 0.2004, 0.8789, 0.3847], ["O", 0.0789, 0.2043, 0.3835], ["O", 0.2567, 0.0615, 0.5427], ["O", 0.0802, 0.415, 0.743], ["O", 0.4208, 0.7809, 0.52], ["O", 0.8017, 0.0434, 0.3212], ["Si", 0.1656, 0.0862, 0.6832], ["O", 0.5473, 0.7765, 0.195], ["O", 0.0953, 0.4763, 0.4166], ["O", 0.3732, 0.9449, 0.5965], ["Si", 0.0025, 0.6107, 0.8654], ["O", 0.7368, 0.3627, 0.8055], ["O", 0.2398, 0.0497, 0.6401], ["H", 0.1369, 0.4633, 0.205], ["H", 0.7734, 0.7851, 0.2993], ["H", 0.9147, 0.0106, 0.188], ["H", 0.0258, 0.8474, 0.2372], ["H", 0.2841, 0.4727, 0.8628], ["H", 0.1752, 0.5772, 0.8878], ["H", 0.5928, 0.412, 0.9108], ["H", 0.1221, 0.3646, 0.8602]]}, "structure_after_r2scan": {"lattice_angstrom": [[10.97, 0.0, 0.0], [-5.485, 9.5, 0.0], [0.0, 0.0, 26.842]], "sites_fractional": [["W", 0.1488, 0.6211, 0.0492], ["S", 0.8152, 0.2871, 0.9903], ["S", 0.8146, 0.2862, 0.1073], ["W", 0.3153, 0.9534, 0.0489], ["S", 0.9822, 0.6212, 0.9911], ["S", 0.9818, 0.6206, 0.1078], ["W", 0.149, 0.1202, 0.0484], ["S", 0.816, 0.7873, 0.9901], ["S", 0.813, 0.7857, 0.1069], ["W", 0.315, 0.4532, 0.0478], ["S", 0.982, 0.1205, 0.9899], ["S", 0.982, 0.1201, 0.1066], ["W", 0.482, 0.7862, 0.0485], ["S", 0.1471, 0.4545, 0.9906], ["S", 0.1486, 0.4531, 0.1068], ["W", 0.4811, 0.2863, 0.0485], ["S", 0.1483, 0.9526, 0.9903], ["S", 0.1487, 0.9541, 0.1074], ["W", 0.6476, 0.6203, 0.0481], ["S", 0.315, 0.2863, 0.9896], ["S", 0.3151, 0.2873, 0.1068], ["W", 0.8149, 0.9533, 0.0483], ["S", 0.4813, 0.6201, 0.9891], ["S", 0.4804, 0.6183, 0.1063], ["W", 0.6484, 0.1203, 0.0483], ["S", 0.3153, 0.7871, 0.9905], ["S", 0.3168, 0.7872, 0.1074], ["W", 0.8158, 0.4536, 0.0491], ["S", 0.4811, 0.1195, 0.99], ["S", 0.4822, 0.1205, 0.1071], ["W", 0.9815, 0.7872, 0.0491], ["S", 0.6494, 0.4534, 0.9907], ["S", 0.6478, 0.4538, 0.1069], ["W", 0.9812, 0.2868, 0.0486], ["S", 0.6484, 0.9534, 0.9897], ["S", 0.6486, 0.9541, 0.1065], ["O", 0.0321, 0.7629, 0.2461], ["O", 0.9614, 0.7372, 0.8732], ["O", 0.1973, 0.439, 0.8792], ["O", 0.0311, 0.1853, 0.7619], ["O", 0.5618, 0.399, 0.8745], ["O", 0.2008, 0.4342, 0.3231], ["O", 0.0252, 0.9762, 0.4983], ["Si", 0.573, 0.5876, 0.6383], ["Al", 0.8493, 0.9025, 0.4807], ["O", 0.874, 0.9418, 0.2147], ["Al", 0.3376, 0.3993, 0.4803], ["O", 0.617, 0.9896, 0.6942], ["Si", 0.8437, 0.7612, 0.8444], ["Si", 0.0428, 0.5813, 0.4388], ["Al", 0.7217, 0.4077, 0.4585], ["O", 0.6901, 0.0491, 0.793], ["O", 0.2592, 0.5032, 0.5038], ["O", 0.6887, 0.3902, 0.5299], ["O", 0.3762, 0.7163, 0.4278], ["O", 0.1527, 0.6578, 0.8869], ["Al", 0.4861, 0.8877, 0.4083], ["O", 0.3196, 0.4741, 0.7319], ["Al", 0.7907, 0.3009, 0.5512], ["O", 0.5004, 0.8765, 0.8528], ["O", 0.0628, 0.1565, 0.666], ["O", 0.7707, 0.7214, 0.4755], ["Si", 0.3867, 0.6636, 0.4818], ["O", 0.6189, 0.0087, 0.4471], ["Si", 0.9521, 0.2801, 0.7655], ["O", 0.63, 0.7262, 0.3946], ["O", 0.8312, 0.0641, 0.6163], ["Si", 0.7116, 0.0057, 0.5683], ["Al", 0.0176, 0.2294, 0.6105], ["Al", 0.4033, 0.8183, 0.5803], ["O", 0.2746, 0.6598, 0.6847], ["Si", 0.8074, 0.3203, 0.8521], ["O", 0.1316, 0.7379, 0.4133], ["O", 0.9742, 0.3539, 0.5704], ["Al", 0.7133, 0.9139, 0.6561], ["Si", 0.1706, 0.7782, 0.2738], ["O", 0.8383, 0.2136, 0.3998], ["O", 0.4291, 0.2583, 0.3669], ["O", 0.7654, 0.6239, 0.8017], ["O", 0.5837, 0.8776, 0.6022], ["O", 0.5037, 0.5192, 0.3348], ["O", 0.598, 0.4782, 0.4264], ["O", 0.5598, 0.4744, 0.6833], ["Si", 0.2694, 0.5621, 0.6399], ["Al", 0.1567, 0.3161, 0.7087], ["O", 0.8058, 0.2873, 0.4858], ["O", 0.5062, 0.396, 0.7849], ["Al", 0.1675, 0.3936, 0.3843], ["O", 0.7303, 0.3101, 0.6411], ["Si", 0.2373, 0.5541, 0.2838], ["O", 0.3831, 0.9723, 0.396], ["O", 0.7987, 0.9441, 0.7229], ["O", 0.4523, 0.5984, 0.8361], ["O", 0.4185, 0.567, 0.629], ["O", 0.1998, 0.2158, 0.476], ["O", 0.3094, 0.8414, 0.239], ["O", 0.877, 0.5282, 0.4321], ["Si", 0.5792, 0.0412, 0.8367], ["O", 0.8184, 0.521, 0.7196], ["O", 0.6195, 0.2417, 0.4264], ["Si", 0.8333, 0.5339, 0.7779], ["O", 0.0783, 0.9733, 0.723], ["Al", 0.4272, 0.4023, 0.7308], ["Si", 0.6507, 0.0193, 0.315], ["Si", 0.5504, 0.3764, 0.5599], ["O", 0.6109, 0.9589, 0.2583], ["Si", 0.4647, 0.4135, 0.3793], ["O", 0.2424, 0.6305, 0.5894], ["O", 0.9254, 0.2981, 0.8234], ["Al", 0.12, 0.5081, 0.54], ["Al", 0.0892, 0.0857, 0.4276], ["O", 0.0717, 0.595, 0.4995], ["O", 0.5515, 0.788, 0.7665], ["Si", 0.4479, 0.7352, 0.8171], ["Si", 0.6354, 0.6435, 0.4416], ["O", 0.8328, 0.2305, 0.7247], ["O", 0.4379, 0.3668, 0.5215], ["O", 0.1079, 0.1905, 0.5669], ["Al", 0.5509, 0.2629, 0.7864], ["O", 0.3361, 0.4159, 0.4128], ["O", 0.2945, 0.6866, 0.7951], ["O", 0.6193, 0.52, 0.5937], ["O", 0.4044, 0.6804, 0.2901], ["Al", 0.4449, 0.805, 0.2372], ["O", 0.6904, 0.7677, 0.2867], ["Si", 0.6615, 0.943, 0.7479], ["Al", 0.6805, 0.404, 0.6818], ["O", 0.199, 0.8703, 0.3247], ["Al", 0.898, 0.1088, 0.3764], ["Al", 0.5507, 0.7004, 0.3333], ["O", 0.7023, 0.7087, 0.8746], ["Al", 0.9584, 0.9945, 0.7584], ["O", 0.4981, 0.6038, 0.479], ["Si", 0.1473, 0.1119, 0.5258], ["O", 0.8823, 0.4587, 0.886], ["O", 0.7678, 0.9544, 0.5241], ["O", 0.6727, 0.1249, 0.561], ["O", 0.2828, 0.2409, 0.7104], ["O", 0.483, 0.0983, 0.8128], ["O", 0.9105, 0.906, 0.8142], ["Al", 0.2435, 0.5836, 0.7435], ["O", 0.4777, 0.2387, 0.5967], ["Al", 0.6849, 0.1805, 0.6887], ["O", 0.9861, 0.5908, 0.8027], ["O", 0.8967, 0.9925, 0.4233], ["Si", 0.7244, 0.1746, 0.4413], ["O", 0.1348, 0.6207, 0.2909], ["O", 0.6886, 0.17, 0.8741], ["O", 0.1589, 0.9922, 0.4028], ["Si", 0.3431, 0.0769, 0.5937], ["Al", 0.5015, 0.1533, 0.3747], ["Al", 0.5795, 0.5456, 0.8437], ["O", 0.1498, 0.3963, 0.6464], ["O", 0.6867, 0.7436, 0.6532], ["O", 0.5996, 0.1279, 0.3302], ["O", 0.2372, 0.5134, 0.2253], ["Al", 0.7009, 0.8664, 0.2304], ["O", 0.5553, 0.8768, 0.3501], ["O", 0.5829, 0.2467, 0.7209], ["Si", 0.207, 0.8858, 0.3845], ["O", 0.0829, 0.2084, 0.3845], ["O", 0.2615, 0.0691, 0.5431], ["O", 0.08, 0.423, 0.7417], ["O", 0.4236, 0.7862, 0.52], ["O", 0.8125, 0.0602, 0.3204], ["Si", 0.1655, 0.0926, 0.6829], ["O", 0.547, 0.7712, 0.197], ["O", 0.0978, 0.4797, 0.4169], ["O", 0.378, 0.9532, 0.5971], ["Si", 0.0033, 0.6167, 0.8647], ["O", 0.7378, 0.3679, 0.804], ["O", 0.2381, 0.0528, 0.6401], ["H", 0.1517, 0.4739, 0.2063], ["H", 0.7663, 0.7487, 0.2919], ["H", 0.9191, 0.0134, 0.1897], ["H", 0.0266, 0.8432, 0.2346], ["H", 0.2858, 0.4748, 0.8609], ["H", 0.1736, 0.5796, 0.8866], ["H", 0.5863, 0.4056, 0.9093], ["H", 0.1252, 0.3605, 0.8609]]}, "definitions": "The barrier for holes is the channel's valence edge less the insulator's, and that for electrons is the insulator's conduction edge less the channel's. By our own rule, the glass's valence edge passes over one filled level for every 20 anions, which in oxides usually puts it 0.2 to 0.7 eV under the highest, and with nitrogen can put it further. Its conduction edge passes over up to as many empty levels that are spread over fewer than ten atoms.", "run_times": ["r²SCAN and HSE06 on the channel in our DFT code, 2 runs (3 to 12 atoms): 22 to 28 s each on 16 vCPUs (AMD EPYC, Intel Xeon).", "melt, quench and vibrations of the glass with PET-MAD, 6 runs (121 atoms): 1,973 to 2,787 s each on 4 vCPUs (AMD EPYC).", "r²SCAN relaxation of the glass in our DFT code, 6 runs (121 atoms): 88 to 274 s each on 16 vCPUs (AMD EPYC).", "levels of the glass in our DFT code, once with HSE06 and twice with dielectric-dependent PBE0, 6 runs (121 atoms): 221 to 248 s each on 16 vCPUs (AMD EPYC).", "melt and quench of the film with PET-MAD, 16 runs (144 atoms): 880 to 1,830 s each on 4 vCPUs (AMD EPYC, Intel Xeon).", "relaxation of the sheet on the film with PET-MAD and D3, 16 runs (180 atoms): 445 to 787 s each on 4 vCPUs (AMD EPYC).", "r²SCAN+rVV10 relaxation of the stack in our DFT code, 16 runs (180 atoms): 59 to 213 s each on 16 vCPUs (AMD EPYC, Intel Xeon)."]}